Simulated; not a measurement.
{"subject": "A step of wet etching: the Si–Si bond of Si(OH)₂–Si on an edge of a ten-atom cage cut from silicon and capped with H, as on a (100) face, attacked in water by H₂O₂ with HCl, as an oxidant, with 3 further water molecules", "context": "The cluster is a free molecule that stands for one site of silicon, with no lattice to hold it. The etchant is met in the SC-2 clean. Clusters and etchants are crossed systematically, so this needn't be a workable etch, and one step's rate isn't a film's etch rate.", "cluster_smiles": "O[Si:1]1(O)[SiH]2[SiH2][SiH]3[SiH2][SiH]([SiH2]2)[SiH2][SiH:2]1[SiH2]3", "etchant_smiles": "[OH:3][OH:4].Cl", "numbered_atoms": "1 is the centre, 2 leaves it, and 3 or an atom like it attacks, and parts from 4. Protons on N, O, S and halogens are free to move, so the names are of the starting forms.", "total_charge": 0, "method": {"search": "A learned potential (OrbMol-v2), with a correction for the solvent that we fitted to DFT, searched at random for the complexes, intermediates and saddles, with protons passing directly or by way of the other molecules. It kept only paths on which the named etchant breaks the named bond, though a water may bind the centre too, and which leave the cluster's other bonds whole. So an attack by another of the molecules, on another bond or on a capping group may be faster. Most of that search ran on a quicker network that we taught to copy the potential, which then refined the lowest. All structures are closed shells, so no path by way of radicals, or of the solid's own electrons and holes, was searched.", "structures_and_vibrations": "B3LYP-D4 in PySCF, in a C-PCM continuum of water with SMD's radii (but at least 2 Å for metals), then converged the lowest candidates, followed each saddle downhill to both its ends by relaxations in short steps, and gave the vibrations, by differences of its forces. Its basis is def2-SVP on H to F, and def2-TZVP on heavier atoms without the main groups' f functions, with diffuse functions on N, chalcogens and halogens. Every structure, vibration and energy here is from DFT or beyond. ", "energies": "Final energies are single points by PySCF, in the def2-TZVPD basis with density fitting, in SMD's continuum of water at 25 °C, with SMD18's radii for Br and I and at least 2 Å for each metal. Elements past Kr have def2's scalar-relativistic core potentials, and there is no other relativity, no spin–orbit coupling and no counterpoise correction. The second continuum is C-PCM, with 1.2 times the van der Waals radii (1.32 Å for H, and at least 2.4 Å for metals) and no surface tensions. The values in a vacuum are on the same structures. There most ions with two or more negative charges don't bind their last electrons, which only the basis holds in. CCSD(T) is a composite estimate of its basis limit in a vacuum, with ωB97M-V's solvation energy added: Hartree–Fock in quadruple zeta, MP2's correlation extrapolated from triple and quadruple zeta (both by PySCF), and Psi4's DLPNO-CCSD(T) less its local MP2 in triple zeta, with its normal cut-offs, but for a tight one on pairs and looser ones on triples. The bases are jun-cc-pV(n+d)Z for H, B to F and Al to Cl, cc-pwCVnZ for the d block, and aug-cc-pwCVnZ less its highest diffuse shell for the heavier p block, with core potentials from Cu on. The d block's outer cores and the heavier p block's d shells are correlated, and other cores are frozen. On 14 small reactions of ours, the local approximation was 0.014 eV (0.6% of their mean size) from canonical CCSD(T) on average, and at most 0.04 eV (3%), and bound every complex a little too weakly.", "charges_and_bond_orders": "Charges, Wiberg's bond orders (both in intrinsic atomic orbitals) and frontier levels are ωB97M-V's in SMD. Atoms are numbered by their lines in that point's own structure, and angles are in degrees.", "free_energies": "A free energy adds to each method's energy the zero-point and thermal terms of a rigid rotor and harmonic oscillator, with Grimme's free-rotor entropy for soft modes, at 1 mol/L. Each state is the lowest arrangement that was found for it, with no symmetry number or entropy of conformers, so values are for one bond. Changes of conformer and of hydrogen bonds, the moves of protons away from an intermediate's centre or within the reactants' and products' complexes, and a metal's uptake of water are all taken to be fast.", "barriers_and_rates": "The barrier is the largest rise in free energy along the path, from the separate reactants, their complex, or any intermediate that is reached before that rise's top. B3LYP-D4, with estimated thermal terms, judges which minima off the path are so reached. But where such a minimum seemed deep enough to raise the barrier, and its way in lay within about 30 kJ/mol of that top, ωB97M-V at 25 °C settles it for all methods. Every method's barrier is along the path that is lowest by ωB97M-V, which needn't be its own lowest. Rates are Eyring's, with no tunnelling or recrossing. The continuum is that of pure water at 25 °C at every temperature, which is a rough stand-in for a hot or concentrated bath, and its own entropy is counted in the energy. Bringing molecules together costs a gas's entropy here, so a barrier from the separate reactants probably grows too fast with temperature, by roughly 15 kJ/mol in 100 K, and these rates give no reliable activation energy."}, "known_errors": "These calculations missed their check against measurements, in every method. On 31 measured rates of molecules in water, ωB97M-V's barriers are 13 kJ/mol (17%) off on average, which is over a hundredfold in rate. It orders 49 of 53 clearly different pairs of molecules' rates rightly, but its differences are about as far off as the measured ones are large. Against 19 etch rates of Si, Ge and their compounds, each taken as one site's barrier, it's 27 kJ/mol (30%) off, and orders only 16 of 21 clear pairs rightly, so it doesn't predict selectivities. Its 22 activation energies are 30 kJ/mol (51%) too low on average. No molecule tested an oxidation, fluoride's attack on Si, or any bond of Si or Ge but Si–O, and nothing tested HfO₂, ZrO₂, a low-k film or any III–V compound but AlN. For Si–Si and Si–H bonds, ωB97M-V's barriers are 4 kJ/mol (5%) off on average against five etch rates of silicon, in baths with no oxidant. In our oxidations by peroxides, ωB97M-V is on average 14 kJ/mol (about 12% of the barrier) above CCSD(T) at 100 highest saddles whose O–O is over 1.7 Å, by up to 49, but on average level with it at 292 shorter ones. So a barrier with a long O–O is probably too high, and its choice between two mechanisms with unlike O–O lengths is unreliable. The products' complex is the lowest oxidised form that was found, which may lie further steps beyond the last saddle. In our own tests, three new searches in place of the one, with an earlier and less thorough way of following them up, moved 102 barriers by 4 kJ/mol (6%) on average, 13 of them by over 10, and by at most 26. Converging and vibrating the structures again in a triple-zeta basis on every atom moved 21 smaller cases' barriers by 1.2 kJ/mol (1.4%) on average, and by at most 4. The forces leave out the grid's response. Adding it, on a finer grid, moved 34 structures' free energies by 0.3 kJ/mol on average (0.4% of a typical barrier), and by at most 3.", "separate_reactants": {"about": "The zero of every level is the cluster alone at 1 mol/L, and the etchant together with its waters at 1 mol/L, each in the continuum. That leaves out the coming together of Cl⁻, H₃O⁺ and H₂O₂ from a dilute bath, whose free energy is +42 kJ/mol by ωB97M-V at 1 mol/L, from three waters round each.", "cluster": {"centre": "Si2", "centre's_charge": 1.12, "centre's_neighbours": [{"atoms": "Si2–Si11", "group": "SiH(Si)(Si), which leaves", "length_ang": 2.355, "bond_order": 0.9, "charge": -0.06}, {"atoms": "Si2–O1", "group": "OH", "length_ang": 1.664, "bond_order": 0.76, "charge": -0.9, "hydrogen_bonds_accepted": 0, "angle_from_the_leaving_atom": 111}, {"atoms": "Si2–O3", "group": "OH", "length_ang": 1.664, "bond_order": 0.76, "charge": -0.9, "hydrogen_bonds_accepted": 0, "angle_from_the_leaving_atom": 110}, {"atoms": "Si2–Si4", "group": "SiH(Si)(Si)", "length_ang": 2.343, "bond_order": 0.94, "charge": -0.01, "angle_from_the_leaving_atom": 112}], "highest_filled_eV": -8.979, "lowest_empty_eV": 0.361}, "etchant_with_its_waters": {"molecules": "H₂O₂ + Cl⁻ + H₃O⁺ + 2 H₂O", "highest_filled_eV": -9.955}}, "mechanism": "oxidation in several steps", "lowest_path_found": [{"point": "the reactants' complex", "molecules": "Si₁₀H₁₆O₂ + H₂O₂ + Cl⁻ + H₃O⁺ + 2 H₂O", "free_energy_at_25_C_kJ_per_mol": {"ωB97M-V": 10.2, "PBE0-D3(BJ)": 4.8, "r²SCAN-D4": 4.7, "LC-ωPBE-D3(BJ)": 10.2, "ωB97M-V in C-PCM": 10.7}, "energy_without_thermal_terms_by_ωB97M-V_kJ_per_mol": -52.8, "centre": "Si2", "centre's_charge": 1.07, "centre's_neighbours": [{"atoms": "Si2–Si11", "group": "SiH(Si)(Si), which leaves", "length_ang": 2.347, "bond_order": 0.93, "charge": -0.02}, {"atoms": "Si2–O1", "group": "OH", "length_ang": 1.672, "bond_order": 0.74, "charge": -0.87, "hydrogen_bonds_accepted": 1, "angle_from_the_leaving_atom": 106}, {"atoms": "Si2–O3", "group": "OH", "length_ang": 1.665, "bond_order": 0.76, "charge": -0.88, "hydrogen_bonds_accepted": 1, "angle_from_the_leaving_atom": 113}, {"atoms": "Si2–Si4", "group": "SiH(Si)(Si)", "length_ang": 2.348, "bond_order": 0.93, "charge": -0.03, "angle_from_the_leaving_atom": 113}]}, {"point": "saddle 1", "what": "Between the two ends of its descents, Si2–O13 forms and H35 moves from O13 to O18.", "unstable_mode_per_cm": "498i", "that_mode_mostly_changes": ["O18–H35", "O13–H35"], "free_energy_at_25_C_kJ_per_mol": {"ωB97M-V": 57.1, "PBE0-D3(BJ)": 62.6, "r²SCAN-D4": 57.0, "LC-ωPBE-D3(BJ)": 55.4, "ωB97M-V in C-PCM": 53.4}, "energy_without_thermal_terms_by_ωB97M-V_kJ_per_mol": -2.1, "centre": "Si2", "centre's_charge": 1.01, "centre's_neighbours": [{"atoms": "Si2–Si11", "group": "SiH(Si)(Si), which leaves", "length_ang": 2.365, "bond_order": 0.91, "charge": -0.01}, {"atoms": "Si2–O1", "group": "OH", "length_ang": 1.687, "bond_order": 0.72, "charge": -0.85, "hydrogen_bonds_accepted": 1, "angle_from_the_leaving_atom": 127}, {"atoms": "Si2–O3", "group": "OH₂", "length_ang": 1.952, "bond_order": 0.4, "charge": -0.71, "hydrogen_bonds_accepted": 0, "angle_from_the_leaving_atom": 90}, {"atoms": "Si2–Si4", "group": "SiH(Si)(Si)", "length_ang": 2.347, "bond_order": 0.93, "charge": 0.0, "angle_from_the_leaving_atom": 114}, {"atoms": "Si2–O13", "group": "OH(O)", "length_ang": 1.937, "bond_order": 0.41, "charge": -0.42, "hydrogen_bonds_accepted": 0, "angle_from_the_leaving_atom": 88}], "other_changing_bonds": [{"atoms": "O13–H35", "length_ang": 1.195, "bond_order": 0.43}, {"atoms": "O18–H35", "length_ang": 1.225, "bond_order": 0.41}], "other_imaginary_modes_counted_as_real_per_cm": ["11i"]}, {"point": "intermediate 1", "what": "an adduct", "molecules": "Si₁₀H₁₈O₄ + Cl⁻ + H₃O⁺ + 2 H₂O", "free_energy_at_25_C_kJ_per_mol": {"ωB97M-V": 45.4, "PBE0-D3(BJ)": 52.9, "r²SCAN-D4": 47.4, "LC-ωPBE-D3(BJ)": 50.2, "ωB97M-V in C-PCM": 42.3}, "energy_without_thermal_terms_by_ωB97M-V_kJ_per_mol": -18.9, "centre": "Si2", "centre's_charge": 1.08, "centre's_neighbours": [{"atoms": "Si2–Si11", "group": "SiH(Si)(Si), which leaves", "length_ang": 2.362, "bond_order": 0.89, "charge": -0.01}, {"atoms": "Si2–O1", "group": "OH₂", "length_ang": 2.073, "bond_order": 0.31, "charge": -0.71, "hydrogen_bonds_accepted": 0, "angle_from_the_leaving_atom": 88}, {"atoms": "Si2–O3", "group": "OH", "length_ang": 1.702, "bond_order": 0.68, "charge": -0.82, "hydrogen_bonds_accepted": 1, "angle_from_the_leaving_atom": 123}, {"atoms": "Si2–Si4", "group": "SiH(Si)(Si)", "length_ang": 2.354, "bond_order": 0.9, "charge": -0.02, "angle_from_the_leaving_atom": 114}, {"atoms": "Si2–O13", "group": "O(O)", "length_ang": 1.772, "bond_order": 0.57, "charge": -0.56, "hydrogen_bonds_accepted": 0, "angle_from_the_leaving_atom": 88}]}, {"point": "saddle 2", "what": "Between the two ends of its descents, H37 moves from O16 to O1.", "unstable_mode_per_cm": "306i", "that_mode_mostly_changes": ["O16–H37", "O1–H37"], "free_energy_at_25_C_kJ_per_mol": {"ωB97M-V": 54.5, "PBE0-D3(BJ)": 58.0, "r²SCAN-D4": 49.2, "LC-ωPBE-D3(BJ)": 56.8, "ωB97M-V in C-PCM": 53.0}, "energy_without_thermal_terms_by_ωB97M-V_kJ_per_mol": -1.5, "note": "By ωB97M-V, with the thermal terms, it lies under a neighbouring minimum, and so is no barrier from that side.", "centre": "Si2", "centre's_charge": 1.08, "centre's_neighbours": [{"atoms": "Si2–Si11", "group": "SiH(Si)(Si), which leaves", "length_ang": 2.35, "bond_order": 0.91, "charge": -0.03}, {"atoms": "Si2–O1", "group": "OH₂", "length_ang": 1.754, "bond_order": 0.58, "charge": -0.73, "hydrogen_bonds_accepted": 0, "angle_from_the_leaving_atom": 118}, {"atoms": "Si2–O3", "group": "OH₂", "length_ang": 1.903, "bond_order": 0.42, "charge": -0.72, "hydrogen_bonds_accepted": 0, "angle_from_the_leaving_atom": 93}, {"atoms": "Si2–Si4", "group": "SiH(Si)(Si)", "length_ang": 2.364, "bond_order": 0.9, "charge": 0.0, "angle_from_the_leaving_atom": 114}, {"atoms": "Si2–O13", "group": "O(O)", "length_ang": 1.781, "bond_order": 0.56, "charge": -0.56, "hydrogen_bonds_accepted": 0, "angle_from_the_leaving_atom": 99}], "other_changing_bonds": [{"atoms": "O1–H37", "length_ang": 1.166, "bond_order": 0.45}, {"atoms": "O16–H37", "length_ang": 1.249, "bond_order": 0.38}], "other_imaginary_modes_counted_as_real_per_cm": ["17i"]}, {"point": "intermediate 2", "what": "an adduct", "molecules": "Si₁₀H₁₉O₄⁺ + Cl⁻ + 3 H₂O", "free_energy_at_25_C_kJ_per_mol": {"ωB97M-V": 56.7, "PBE0-D3(BJ)": 66.0, "r²SCAN-D4": 57.7, "LC-ωPBE-D3(BJ)": 61.9, "ωB97M-V in C-PCM": 51.1}, "energy_without_thermal_terms_by_ωB97M-V_kJ_per_mol": -6.0, "centre": "Si2", "centre's_charge": 1.06, "centre's_neighbours": [{"atoms": "Si2–Si11", "group": "SiH(Si)(Si), which leaves", "length_ang": 2.358, "bond_order": 0.9, "charge": 0.0}, {"atoms": "Si2–O1", "group": "OH₂", "length_ang": 1.77, "bond_order": 0.56, "charge": -0.69, "hydrogen_bonds_accepted": 0, "angle_from_the_leaving_atom": 122}, {"atoms": "Si2–O3", "group": "OH₂", "length_ang": 1.954, "bond_order": 0.39, "charge": -0.72, "hydrogen_bonds_accepted": 0, "angle_from_the_leaving_atom": 90}, {"atoms": "Si2–Si4", "group": "SiH(Si)(Si)", "length_ang": 2.352, "bond_order": 0.92, "charge": -0.01, "angle_from_the_leaving_atom": 115}, {"atoms": "Si2–O13", "group": "O(O)", "length_ang": 1.767, "bond_order": 0.58, "charge": -0.56, "hydrogen_bonds_accepted": 0, "angle_from_the_leaving_atom": 88}]}, {"point": "saddle 3", "what": "Between the two ends of its descents, Si11–O13 forms, Si2–Si11 breaks, O13–O14 breaks and H19 moves from O1 to O14.", "unstable_mode_per_cm": "467i", "that_mode_mostly_changes": ["O13–O14", "Si11–O13"], "free_energy_at_25_C_kJ_per_mol": {"ωB97M-V": 98.9, "PBE0-D3(BJ)": 82.0, "r²SCAN-D4": 49.6, "LC-ωPBE-D3(BJ)": 115.8, "ωB97M-V in C-PCM": 95.7}, "energy_without_thermal_terms_by_ωB97M-V_kJ_per_mol": 43.8, "centre": "Si2", "centre's_charge": 1.2, "centre's_neighbours": [{"atoms": "Si2–Si11", "group": "SiH(Si)(Si), which leaves", "length_ang": 2.472, "bond_order": 0.66, "charge": 0.02}, {"atoms": "Si2–O1", "group": "OH₂", "length_ang": 1.834, "bond_order": 0.47, "charge": -0.71, "hydrogen_bonds_accepted": 0, "angle_from_the_leaving_atom": 151}, {"atoms": "Si2–O3", "group": "OH₂", "length_ang": 1.75, "bond_order": 0.56, "charge": -0.74, "hydrogen_bonds_accepted": 0, "angle_from_the_leaving_atom": 92}, {"atoms": "Si2–Si4", "group": "SiH(Si)(Si)", "length_ang": 2.339, "bond_order": 0.91, "charge": -0.03, "angle_from_the_leaving_atom": 107}, {"atoms": "Si2–O13", "group": "O(O)", "length_ang": 1.694, "bond_order": 0.71, "charge": -0.57, "hydrogen_bonds_accepted": 0, "angle_from_the_leaving_atom": 70}], "other_changing_bonds": [{"atoms": "Si11–O13", "length_ang": 2.484, "bond_order": 0.17}, {"atoms": "O13–O14", "length_ang": 1.669, "bond_order": 0.76}]}, {"point": "the products' complex", "molecules": "Si₁₀H₁₆O₃ + Cl⁻ + H₃O⁺ + 3 H₂O", "free_energy_at_25_C_kJ_per_mol": {"ωB97M-V": -511.3, "PBE0-D3(BJ)": -492.4, "r²SCAN-D4": -507.9, "LC-ωPBE-D3(BJ)": -501.7, "ωB97M-V in C-PCM": -517.3}, "energy_without_thermal_terms_by_ωB97M-V_kJ_per_mol": -576.2, "centre": "Si2", "centre's_charge": 1.55, "centre's_neighbours": [{"atoms": "Si2–Si11", "group": "SiH(O)(Si)(Si), which leaves", "length_ang": 3.155, "bond_order": 0, "charge": 0.7}, {"atoms": "Si2–O1", "group": "OH", "length_ang": 1.649, "bond_order": 0.74, "charge": -0.89, "hydrogen_bonds_accepted": 1}, {"atoms": "Si2–O3", "group": "OH", "length_ang": 1.65, "bond_order": 0.74, "charge": -0.88, "hydrogen_bonds_accepted": 1}, {"atoms": "Si2–Si4", "group": "SiH(Si)(Si)", "length_ang": 2.338, "bond_order": 0.88, "charge": -0.07}, {"atoms": "Si2–O13", "group": "O(Si)", "length_ang": 1.628, "bond_order": 0.75, "charge": -1.0, "hydrogen_bonds_accepted": 0}]}], "barrier": {"at_25_C_kJ_per_mol": {"ωB97M-V": 98.9, "PBE0-D3(BJ)": 82.0, "r²SCAN-D4": 57.7, "LC-ωPBE-D3(BJ)": 115.8, "ωB97M-V in C-PCM": 95.7}, "range_over_the_methods_kJ_per_mol": 58.1, "that_range_as_percent_of_ωB97M-V's_barrier": 59, "by_ωB97M-V_it_runs": "from the separate reactants to saddle 3", "its_parts_by_ωB97M-V_kJ_per_mol": {"energy_in_a_vacuum": 11.5, "the_continuum": 32.2, "zero_point_energy": -3.0, "thermal_enthalpy": -0.6, "minus_T_times_entropy": 58.8}, "the_same_rise_by_the_structures'_B3LYP-D4_kJ_per_mol": 78.5}, "rates": [{"celsius": 25, "barrier_by_ωB97M-V_kJ_per_mol": 98.9, "log10_of_the_rate_per_second_with_1_mol_per_L_of_etchant_with_its_parts_together": {"ωB97M-V": -4.5, "PBE0-D3(BJ)": -1.6, "r²SCAN-D4": 2.7, "LC-ωPBE-D3(BJ)": -7.5, "ωB97M-V in C-PCM": -4.0}}, {"celsius": 80, "barrier_by_ωB97M-V_kJ_per_mol": 110.2, "log10_of_the_rate_per_second_with_1_mol_per_L_of_etchant_with_its_parts_together": {"ωB97M-V": -3.4, "PBE0-D3(BJ)": -0.9, "r²SCAN-D4": 2.8, "LC-ωPBE-D3(BJ)": -5.9, "ωB97M-V in C-PCM": -3.0}}], "another_path": {"mechanism": "oxidation in several steps", "points": ["the reactants' complex", "saddle 1", "intermediate 1", {"point": "saddle 4", "what": "Between the two ends of its descents, Si11–O13 forms, Si2–Si11 breaks, O13–O14 breaks, H19 moves from O1 to O14, H20 moves from O3 to O17 and H37 moves from O16 to O1.", "unstable_mode_per_cm": "494i", "that_mode_mostly_changes": ["O13–O14", "Si11–O13"], "free_energy_at_25_C_kJ_per_mol": {"ωB97M-V": 103.9, "PBE0-D3(BJ)": 90.4, "r²SCAN-D4": 55.2, "LC-ωPBE-D3(BJ)": 126.9, "ωB97M-V in C-PCM": 103.4}, "energy_without_thermal_terms_by_ωB97M-V_kJ_per_mol": 41.5, "centre": "Si2", "centre's_charge": 1.22, "centre's_neighbours": [{"atoms": "Si2–Si11", "group": "SiH(O)(Si)(Si), which leaves", "length_ang": 2.485, "bond_order": 0.63, "charge": 0.05}, {"atoms": "Si2–O1", "group": "OH", "length_ang": 1.713, "bond_order": 0.64, "charge": -0.84, "hydrogen_bonds_accepted": 1, "angle_from_the_leaving_atom": 142}, {"atoms": "Si2–O3", "group": "OH₂", "length_ang": 1.839, "bond_order": 0.46, "charge": -0.71, "hydrogen_bonds_accepted": 0, "angle_from_the_leaving_atom": 90}, {"atoms": "Si2–Si4", "group": "SiH(Si)(Si)", "length_ang": 2.345, "bond_order": 0.9, "charge": -0.04, "angle_from_the_leaving_atom": 108}, {"atoms": "Si2–O13", "group": "O(O)(Si)", "length_ang": 1.702, "bond_order": 0.68, "charge": -0.59, "hydrogen_bonds_accepted": 0, "angle_from_the_leaving_atom": 67}], "other_changing_bonds": [{"atoms": "O1–H37", "length_ang": 1.489, "bond_order": 0.2}, {"atoms": "O3–H20", "length_ang": 1.044, "bond_order": 0.61}, {"atoms": "Si11–O13", "length_ang": 2.395, "bond_order": 0.2}, {"atoms": "O13–O14", "length_ang": 1.706, "bond_order": 0.71}, {"atoms": "O16–H37", "length_ang": 1.041, "bond_order": 0.62}, {"atoms": "O17–H20", "length_ang": 1.479, "bond_order": 0.21}]}, "the products' complex"], "barrier_at_25_C_kJ_per_mol": {"ωB97M-V": 103.9, "PBE0-D3(BJ)": 90.4, "r²SCAN-D4": 57.0, "LC-ωPBE-D3(BJ)": 126.9, "ωB97M-V in C-PCM": 103.4}}, "net_reaction": {"about": "That bond's reaction with the neutral reagent, between separate molecules in the continuum with no explicit water, each at 1 mol/L but for water, which is pure. The path's own products may differ from these, as by taking up water. Against eight measured equilibria, ωB97M-V's net reactions are 28 kJ/mol (109%) too favourable for the four in which HF replaces a borate's OH, and 6 (47%) off on average for the rest.", "smiles": "OO + O[Si]1(O)[SiH]2[SiH2][SiH]3[SiH2][SiH]([SiH2]2)[SiH2][SiH]1[SiH2]3 >> O + O[Si]1(O)O[SiH]2[SiH2][SiH]3[SiH2][SiH]([SiH2]2)[SiH2][SiH]1[SiH2]3", "free_energy_at_25_C_kJ_per_mol": {"ωB97M-V": -515.2, "PBE0-D3(BJ)": -491.2, "r²SCAN-D4": -507.7, "LC-ωPBE-D3(BJ)": -504.3, "CCSD(T)": -522.5, "ωB97M-V in C-PCM": -516.9}, "energy_without_thermal_terms_by_ωB97M-V_kJ_per_mol": -531.0}, "other_saddles_or_held_points": {"about": "These are the structures' own B3LYP-D4 energies, with no thermal terms, above the reactants' complex. None is on the paths above.", "list": [{"between": ["the reactants' complex", "an adduct"], "is_a_saddle": true, "energy_kJ_per_mol": 49.8, "changing_bonds_ang": ["O–H 1.09", "Si–Cl 2.83", "O–H 1.37"]}]}, "starts_in_the_search": 8273, "series": ["A bond on an edge of a ten-atom cage cut from silicon and capped with H, as on a (100) face, in which what changes is the centre's groups", "Si–Si bonds of a centre with OH in cages cut from silicon, in which what changes is the site", "M(OH)₂–M′ in a ten-atom cage, as on a (100) face, in which what changes is the elements", "Si(OH)₂–Si on an edge of a ten-atom cage cut from silicon and capped with H, as on a (100) face with each etchant"], "structures_ang": {"the separate cluster": ["O 3.555 0.359 -0.351", "Si 2.045 0.842 -0.855", "O 2.138 2.064 -1.981", "Si 0.986 1.760 1.022", "Si -1.147 2.486 0.368", "Si -2.376 0.683 -0.498", "Si -2.572 -0.973 1.155", "Si -0.442 -1.725 1.794", "Si 0.789 0.082 2.650", "Si 0.649 -2.627 -0.079", "Si 0.848 -0.983 -1.741", "Si -1.282 -0.225 -2.367", "H 4.084 -0.214 -0.927", "H 2.368 1.843 -2.897", "H 1.786 2.905 1.550", "H -1.023 3.558 -0.659", "H -1.868 3.056 1.539", "H -3.735 1.155 -0.897", "H -3.371 -2.116 0.630", "H -3.288 -0.421 2.339", "H -0.577 -2.775 2.846", "H 0.098 0.624 3.853", "H 2.142 -0.377 3.068", "H -0.129 -3.788 -0.594", "H 2.000 -3.118 0.308", "H 1.570 -1.532 -2.928", "H -2.090 -1.351 -2.914", "H -1.156 0.807 -3.433"], "the reactants' complex": ["O 0.359 1.730 -0.648", "Si 0.107 0.084 -0.503", "O 0.325 -0.667 -1.973", "Si -2.131 -0.313 0.089", "Si -2.431 -2.615 0.422", "Si -0.962 -3.364 2.093", "Si -1.398 -2.198 4.084", "Si -1.085 0.106 3.753", "Si -2.556 0.849 2.081", "Si 1.141 0.486 3.110", "Si 1.616 -0.675 1.127", "Si 1.259 -2.973 1.441", "O 3.631 1.836 -1.271", "O 2.582 2.674 -1.791", "Cl 3.241 -0.841 -2.958", "O -0.369 1.093 -4.046", "O -1.449 2.932 -2.279", "O 2.040 1.664 -4.177", "H -2.381 2.811 -2.032", "H 1.257 -0.795 -2.287", "H -3.023 0.181 -1.001", "H -2.172 -3.346 -0.849", "H -3.836 -2.895 0.833", "H -1.164 -4.826 2.315", "H -0.486 -2.680 5.159", "H -2.798 -2.458 4.523", "H -1.365 0.835 5.024", "H -3.961 0.622 2.522", "H -2.377 2.310 1.858", "H 1.370 1.944 2.904", "H 2.051 0.031 4.198", "H 3.022 -0.426 0.707", "H 1.554 -3.705 0.178", "H 2.181 -3.487 2.492", "H 3.529 0.984 -1.770", "H 1.773 2.368 -1.286", "H -0.317 2.236 -1.170", "H 0.977 1.460 -4.160", "H -0.295 0.350 -3.403", "H -0.827 1.805 -3.536", "H -1.349 3.882 -2.448", "H 2.482 0.783 -3.979", "H 2.234 2.207 -3.349"], "saddle 1": ["O -2.005 1.775 -0.818", "Si -0.871 0.572 -0.483", "O 0.216 1.176 -1.988", "Si -1.179 -1.573 -1.387", "Si 0.740 -2.123 -2.621", "Si 2.635 -1.980 -1.240", "Si 2.388 -3.525 0.511", "Si 0.489 -2.984 1.782", "Si -1.387 -3.109 0.375", "Si 0.789 -0.838 2.688", "Si 1.000 0.732 0.953", "Si 2.915 0.142 -0.273", "O -1.954 0.198 1.080", "O -3.341 -0.003 0.727", "Cl -1.924 1.813 -3.934", "O 1.251 3.523 -1.485", "O -1.958 3.867 0.983", "O -2.166 1.943 2.739", "H -2.113 1.984 -1.778", "H -0.361 1.327 -2.801", "H -2.385 -1.622 -2.263", "H 0.886 -1.239 -3.808", "H 0.640 -3.526 -3.114", "H 3.856 -2.320 -2.028", "H 2.246 -4.902 -0.041", "H 3.601 -3.505 1.376", "H 0.343 -3.969 2.894", "H -2.638 -2.885 1.147", "H -1.445 -4.491 -0.182", "H -0.330 -0.487 3.603", "H 2.045 -0.838 3.492", "H 1.136 2.109 1.511", "H 4.076 0.074 0.659", "H 3.231 1.163 -1.308", "H -2.021 1.032 1.933", "H -3.495 0.759 0.126", "H 0.807 3.939 -0.727", "H 2.189 3.489 -1.238", "H 0.655 2.072 -1.816", "H -1.974 3.229 0.231", "H -1.088 4.293 0.936", "H -1.453 1.924 3.400", "H -2.046 2.783 2.188"], "intermediate 1": ["O -0.789 0.111 -1.414", "Si 0.297 1.137 0.024", "O -0.143 2.503 -0.891", "Si 2.165 -0.183 -0.536", "Si 1.520 -2.361 -1.128", "Si 0.166 -3.299 0.545", "Si 1.443 -3.450 2.508", "Si 2.101 -1.296 3.173", "Si 3.401 -0.357 1.456", "Si 0.150 -0.067 3.628", "Si -1.100 0.155 1.655", "Si -1.740 -2.007 1.004", "O 1.048 2.077 1.324", "O 2.090 2.967 0.806", "Cl 0.214 0.231 -4.322", "O -3.411 0.791 -1.438", "O -3.295 2.665 -3.429", "O -0.767 2.834 -3.347", "H -0.453 0.118 -2.352", "H 0.173 3.340 -0.515", "H 3.017 0.405 -1.609", "H 0.818 -2.394 -2.437", "H 2.736 -3.216 -1.254", "H -0.256 -4.670 0.127", "H 2.644 -4.299 2.265", "H 0.647 -4.093 3.592", "H 2.927 -1.396 4.413", "H 3.900 0.982 1.885", "H 4.603 -1.218 1.260", "H -0.633 -0.829 4.644", "H 0.482 1.253 4.226", "H -2.310 0.996 1.897", "H -2.476 -2.660 2.127", "H -2.656 -1.985 -0.167", "H -1.805 2.811 -3.403", "H 2.871 2.668 1.306", "H -3.989 0.022 -1.566", "H -3.669 1.157 -0.576", "H -1.754 0.348 -1.461", "H -3.750 3.482 -3.170", "H -3.470 2.016 -2.703", "H -0.521 2.728 -2.356", "H -0.427 1.984 -3.792"], "saddle 2": ["O 0.179 -2.479 -1.199", "Si 0.248 -0.763 -0.841", "O 0.036 -1.287 0.977", "Si 2.131 0.538 -0.246", "Si 2.362 2.278 -1.800", "Si 0.348 3.483 -1.915", "Si -0.028 4.443 0.195", "Si -0.250 2.749 1.805", "Si 1.747 1.511 1.855", "Si -2.115 1.443 1.225", "Si -1.772 0.437 -0.868", "Si -1.509 2.147 -2.454", "O 0.756 -0.470 -2.522", "O -0.064 -1.198 -3.500", "Cl -0.230 -4.911 2.788", "O -0.786 -4.430 -0.166", "O 1.873 -2.706 2.127", "O -2.058 -2.455 1.979", "H 0.141 -2.641 -2.165", "H 0.793 -1.809 1.408", "H 3.365 -0.301 -0.206", "H 2.757 1.772 -3.142", "H 3.427 3.225 -1.354", "H 0.478 4.572 -2.928", "H 1.107 5.340 0.554", "H -1.265 5.273 0.164", "H -0.481 3.370 3.144", "H 1.697 0.485 2.931", "H 2.856 2.451 2.188", "H -3.306 2.339 1.171", "H -2.377 0.424 2.278", "H -2.945 -0.419 -1.215", "H -2.712 3.029 -2.460", "H -1.366 1.590 -3.826", "H -1.623 -3.232 2.400", "H 0.567 -1.300 -4.234", "H -0.291 -3.383 -0.634", "H -1.755 -4.368 -0.214", "H -0.567 -4.586 0.798", "H 1.324 -3.489 2.374", "H 2.530 -3.042 1.498", "H -0.821 -1.714 1.315", "H -2.400 -1.918 2.711"], "intermediate 2": ["O -0.839 2.418 -0.856", "Si -0.141 0.974 -0.106", "O -1.244 -0.011 -1.384", "Si 1.781 -0.073 -0.969", "Si 1.194 -2.240 -1.658", "Si 0.140 -3.394 0.097", "Si 1.684 -3.590 1.855", "Si 2.289 -1.448 2.605", "Si 3.287 -0.293 0.819", "Si 0.361 -0.376 3.415", "Si -1.196 -0.153 1.676", "Si -1.767 -2.309 0.940", "O 0.664 1.994 1.091", "O 1.654 2.899 0.501", "Cl -2.677 2.915 -3.174", "O -0.319 4.723 0.003", "O -0.770 0.509 -3.894", "O -3.805 0.510 -1.435", "H -1.446 2.481 -1.663", "H -1.020 0.093 -2.366", "H 2.408 0.674 -2.097", "H 0.320 -2.210 -2.861", "H 2.422 -3.004 -2.022", "H -0.242 -4.759 -0.373", "H 2.895 -4.321 1.388", "H 1.087 -4.370 2.976", "H 3.281 -1.577 3.713", "H 3.766 1.038 1.288", "H 4.487 -1.062 0.381", "H -0.210 -1.224 4.501", "H 0.704 0.943 4.012", "H -2.410 0.583 2.135", "H -2.275 -3.110 2.090", "H -2.847 -2.262 -0.082", "H -3.698 1.332 -1.966", "H 2.399 2.800 1.120", "H 0.548 4.483 0.391", "H -0.876 4.996 0.751", "H -0.674 3.380 -0.477", "H -1.121 -0.144 -4.519", "H -1.388 1.274 -3.938", "H -2.247 0.107 -1.328", "H -4.161 0.803 -0.581"], "saddle 3": ["O 1.006 -2.386 -1.055", "Si 0.169 -0.803 -0.655", "O -0.287 -1.479 0.892", "Si 2.045 0.545 -0.289", "Si 2.126 2.127 -2.018", "Si 0.299 3.594 -1.906", "Si 0.222 4.583 0.222", "Si -0.026 2.934 1.876", "Si 1.868 1.554 1.819", "Si -1.947 1.658 1.444", "Si -1.811 0.676 -0.693", "Si -1.701 2.416 -2.251", "O -0.452 -0.725 -2.229", "O 0.401 -1.566 -3.391", "Cl -0.879 -5.054 2.577", "O 0.246 -4.678 -0.314", "O 1.239 -2.777 2.385", "O -2.430 -2.581 1.522", "H 1.056 -2.418 -2.051", "H 0.404 -1.986 1.508", "H 3.279 -0.293 -0.332", "H 2.123 1.410 -3.325", "H 3.395 2.903 -1.930", "H 0.457 4.656 -2.943", "H 1.472 5.356 0.472", "H -0.920 5.538 0.285", "H -0.132 3.584 3.216", "H 1.777 0.496 2.863", "H 3.089 2.363 2.095", "H -3.140 2.551 1.514", "H -2.105 0.619 2.499", "H -3.053 -0.127 -0.894", "H -2.843 3.359 -2.080", "H -1.753 1.888 -3.642", "H -2.975 -2.823 0.755", "H 0.943 -0.830 -3.733", "H 0.664 -3.307 -0.705", "H -0.130 -4.790 0.595", "H -0.441 -5.005 -0.917", "H 0.655 -3.544 2.610", "H 1.399 -2.310 3.221", "H -1.236 -1.890 1.107", "H -2.072 -3.436 1.874"], "the products' complex": ["O -1.334 0.491 -1.143", "Si 0.121 0.831 -0.445", "O 0.555 2.406 -0.676", "Si 1.742 -0.665 -1.221", "Si 0.648 -2.707 -1.583", "Si -0.097 -3.624 0.446", "Si 1.807 -4.045 1.755", "Si 2.863 -2.018 2.294", "Si 3.487 -0.875 0.336", "Si 1.393 -0.779 3.642", "Si -0.552 -0.278 2.431", "Si -1.579 -2.242 1.638", "O -0.090 0.695 1.163", "O -0.743 4.456 0.620", "Cl -0.250 3.556 -3.447", "O -2.337 4.266 -1.364", "O -3.503 2.097 -0.790", "O -1.285 0.592 -3.794", "H -1.349 0.427 -2.142", "H 0.422 2.783 -1.584", "H 2.289 -0.154 -2.511", "H -0.493 -2.493 -2.515", "H 1.575 -3.689 -2.213", "H -0.792 -4.913 0.158", "H 2.742 -4.925 0.999", "H 1.427 -4.751 3.010", "H 4.107 -2.299 3.070", "H 4.002 0.478 0.686", "H 4.604 -1.632 -0.297", "H 1.039 -1.588 4.842", "H 2.041 0.481 4.103", "H -1.519 0.498 3.254", "H -2.046 -3.003 2.832", "H -2.770 -1.914 0.806", "H -0.592 0.035 -4.184", "H -1.147 4.176 1.457", "H -1.746 4.413 -0.528", "H -2.869 3.387 -1.176", "H -1.695 4.061 -2.113", "H -2.769 1.438 -0.881", "H -4.191 1.814 -1.414", "H -0.176 3.701 0.333", "H -0.938 1.512 -3.852"], "saddle 4": ["O 0.522 -2.426 -0.872", "Si 0.027 -0.793 -0.724", "O -0.606 -1.163 0.964", "Si 1.866 0.545 -0.156", "Si 2.217 2.057 -1.916", "Si 0.409 3.535 -2.149", "Si 0.031 4.634 -0.109", "Si -0.464 3.060 1.561", "Si 1.433 1.709 1.833", "Si -2.334 1.798 0.909", "Si -1.916 0.700 -1.135", "Si -1.556 2.383 -2.717", "O -0.325 -0.589 -2.376", "O 0.693 -1.467 -3.426", "Cl -3.064 -2.845 1.085", "O -0.669 -4.386 0.190", "O 1.096 -2.205 2.504", "O 0.669 -4.936 2.356", "H 0.799 -2.582 -1.799", "H 0.069 -1.608 1.624", "H 3.089 -0.294 0.019", "H 2.408 1.296 -3.185", "H 3.460 2.843 -1.677", "H 0.734 4.543 -3.202", "H 1.235 5.419 0.285", "H -1.100 5.592 -0.263", "H -0.756 3.772 2.840", "H 1.237 0.753 2.957", "H 2.595 2.576 2.180", "H -3.483 2.737 0.743", "H -2.702 0.838 1.985", "H -3.126 -0.096 -1.488", "H -2.678 3.366 -2.727", "H -1.447 1.814 -4.088", "H 0.143 -5.359 3.056", "H 1.348 -0.767 -3.601", "H -0.140 -3.614 -0.266", "H -1.539 -3.967 0.502", "H -0.155 -4.655 1.024", "H 1.037 -1.873 3.413", "H 0.980 -3.182 2.559", "H -1.483 -1.659 1.048", "H 1.449 -5.504 2.237"]}, "run_times": ["search by a learned potential (OrbMol-v2) plus a model of solvation (43 atoms): 1,519 s on 32 vCPUs (AMD EPYC).", "convergence of saddles, with the descents to their ends, by B3LYP-D4 in C-PCM water, in PySCF, 7 runs (43 atoms): 342 to 6,134 s each on 32 vCPUs (AMD EPYC, Intel Xeon).", "relaxation of the lowest candidates by B3LYP-D4 in C-PCM water, in PySCF, 6 runs (43 atoms): 479 to 3,188 s each on 32 vCPUs (AMD EPYC, Intel Xeon).", "vibrations by B3LYP-D4 in C-PCM water, in PySCF, 26 runs (28 to 43 atoms): 949 to 3,323 s each on 32 vCPUs (AMD EPYC, Intel Xeon).", "def2-TZVPD single points in PySCF, in four functionals in SMD water, and in ωB97M-V also in C-PCM and a vacuum, 9 runs (43 atoms): 1,126 to 2,154 s each on 16 vCPUs (AMD EPYC, Intel Xeon).", "search by a learned potential (OrbMol-v2) plus a model of solvation, 3 runs (15 to 29 atoms): 92 to 352 s each on 16 vCPUs (AMD EPYC).", "relaxation of the lowest candidates by B3LYP-D4 in C-PCM water, in PySCF, 2 runs (28 to 29 atoms): 405 to 953 s each on 16 vCPUs (AMD EPYC).", "relaxation of the lowest candidates by B3LYP-D4 in C-PCM water, in PySCF, 3 runs (3 to 15 atoms): 17 to 183 s each on 4 vCPUs (AMD EPYC).", "vibrations by B3LYP-D4 in C-PCM water, in PySCF, 3 runs (3 to 15 atoms): 7 to 344 s each on 4 vCPUs (AMD EPYC).", "search by a learned potential (OrbMol-v2) plus a model of solvation, 2 runs (3 to 4 atoms): 10 to 60 s each on 4 vCPUs (AMD EPYC).", "def2-TZVPD single points in PySCF, in four functionals in SMD water, and in ωB97M-V also in C-PCM and a vacuum, 2 runs (28 to 29 atoms): 810 to 831 s each on 8 vCPUs (Intel Xeon).", "def2-TZVPD single points in PySCF, in four functionals in SMD water, and in ωB97M-V also in C-PCM and a vacuum, 3 runs (3 to 15 atoms): 18 to 175 s each on 4 vCPUs (AMD EPYC)."]}